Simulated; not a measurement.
{"formula": "C16H16N2O2S", "space_group": "P-1", "property": "Bader charges", "method": {"name": "r²SCAN+rVV10, with Bader's analysis of the density", "program": "our DFT code", "known_error": "In our tests on over 100 crystals, our DFT code's and VASP's mean charges of an element differed by 0.01 e in the median, and by about 0.3 e at most, in perchlorates, where our DFT code's match a calculation with all the electrons."}, "notes": ["Sites are numbered by element in the order of the structure's list, and are given only where an element's atoms differ by 0.05 e or more.", "A Bader charge is not an oxidation state: in a salt it's usually smaller, and in an alloy it also counts how the atoms share the space.", "Our own script averages the atoms' charges, and gives any maximum of the density on a bond between two like atoms of a non-metal or metalloid to those atoms.", "The remaining notes are on the crystal's structure and ground state.", "In a crystal of molecules, the gap in r²SCAN+rVV10 was typically 35 to 45% narrower than by G₀W₀ in our tests."], "structure": {"cell": {"a": 6.082, "b": 10.015, "c": 11.504, "alpha": 94.21, "beta": 93.44, "gamma": 94.38}, "sites": [["C", "2i", -0.0015, 0.1462, 0.095], ["C", "2i", 0.0032, 0.1344, 0.6923], ["C", "2i", 0.0222, 0.2807, 0.28], ["C", "2i", 0.0653, 0.3859, 0.8103], ["C", "2i", 0.0886, 0.8186, 0.7985], ["C", "2i", 0.119, 0.6974, 0.167], ["C", "2i", 0.1494, 0.8256, 0.2282], ["C", "2i", 0.1849, 0.2193, 0.6714], ["C", "2i", 0.2006, 0.2066, 0.0687], ["C", "2i", 0.2156, 0.3461, 0.7307], ["C", "2i", 0.2236, 0.3413, 0.2511], ["C", "2i", 0.2451, 0.4855, 0.425], ["C", "2i", 0.2744, 0.6464, 0.081], ["C", "2i", 0.3153, 0.3033, 0.1466], ["C", "2i", 0.3421, 0.9192, 0.2084], ["C", "2i", 0.3929, 0.9067, 0.6815], ["H", "2i", 0.0183, 0.9651, 0.3531], ["H", "2i", 0.0488, 0.6916, 0.6391], ["H", "2i", 0.0957, 0.9262, 0.9669], ["H", "2i", 0.0888, 0.4856, 0.8551], ["H", "2i", 0.0844, 0.5234, 0.4048], ["H", "2i", 0.227, 0.4044, 0.4834], ["H", "2i", 0.2407, 0.5382, 0.0626], ["H", "2i", 0.2535, 0.6948, -0.0005], ["H", "2i", 0.2704, 0.1775, -0.013], ["H", "2i", 0.2998, 0.1872, 0.6084], ["H", "2i", 0.3556, 0.4147, 0.7149], ["H", "2i", 0.3571, 0.5672, 0.4665], ["H", "2i", 0.364, 0.9478, 0.8502], ["H", "2i", 0.362, 0.9821, 0.3837], ["H", "2i", 0.4471, 0.6679, 0.1126], ["H", "2i", 0.4736, 0.3513, 0.1278], ["O", "2i", 0.3405, 0.4406, 0.3206], ["O", "2i", 0.4268, 0.9226, 0.1141], ["N", "2i", 0.2907, 0.8884, 0.7796], ["N", "2i", 0.4209, 0.003, 0.3053], ["S", "2i", 0.3172, 0.837, 0.5467]], "relaxed_in": "r²SCAN+rVV10", "starting_structure": "a measured one from the Crystallography Open Database"}, "values": {"mean_charges_e": {"C": 0.2, "H": 0.11, "O": -1.19, "N": -1.32, "S": 0.0}, "charges_of_unlike_sites_e": {"C1": -0.03, "C2": -0.05, "C3": -0.02, "C4": -0.03, "C5": 0.36, "C6": 0.01, "C7": -0.04, "C8": -0.03, "C9": -0.02, "C10": -0.06, "C11": 0.52, "C12": 0.45, "C13": -0.01, "C14": -0.02, "C15": 1.45, "C16": 0.74, "H1": 0.06, "H2": 0.11, "H3": 0.07, "H4": 0.05, "H5": 0.04, "H6": 0.03, "H7": 0.02, "H8": 0.04, "H9": 0.08, "H10": 0.07, "H11": 0.09, "H12": 0.06, "H13": 0.51, "H14": 0.47, "H15": 0.04, "H16": 0.06, "O1": -1.16, "O2": -1.21, "N1": -1.35, "N2": -1.29}, "mean_basin_volumes_Å3": {"C": 9.9, "H": 6.0, "O": 15.5, "N": 12.9, "S": 31.9}}, "ground_state": {"method": "r²SCAN+rVV10", "program": "our DFT code", "energy_above_hull_meV_per_atom": 184, "magnetic_order": "none"}, "notes_on_the_results": {"notes": ["The remaining notes are on the crystal's structure and ground state.", "Its volume ends 6% smaller than in the measured structure from which it began. The calculation leaves out thermal and zero-point expansion."]}, "run_times": {"this_property": ["Our DFT code, r²SCAN+rVV10 single point with Bader charges (74 atoms, 60 k-points): 60 s on 16 vCPUs (Intel Xeon)."]}}